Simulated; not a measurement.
{"formula": "Ca2P2O7·2H2O", "space_group": "P-1", "property": "effective masses", "method": {"name": "r²SCAN without spin–orbit coupling or phonons, as the bare bands' conductivity masses, averaged over each edge's carriers at 300 K", "program": "The DFT code and BoltzTraP2 26.3.1", "known_error": "We have no test on bands as narrow as its holes', whose masses depend strongly on the functional, and whose real carriers often hop as small polarons, while in our tests the electrons' masses of 12 semiconductors were 8% off HSE06's."}, "notes": ["A carrier's mass is the harmonic mean over directions.", "The distance to the next band is the least at one k-point, among the states within 0.1 eV of the edge.", "Values are capped at 50 mₑ. A heavier mass is only rough, and the interpolation's noise can make it far too light.", "Coordinates of k are in the reciprocal axes of the conventional cell.", "The remaining notes are on the crystal's structure and ground state.", "The gap in r²SCAN is typically 20 to 30% too narrow, by our tests."], "values": {"electron_mass_mₑ": 0.55, "electron_masses_by_direction_mₑ": {"at 13° from [011]": 0.51, "at 20° from [01−1]": 0.55, "at 19° from the normal to the bc plane": 0.59}, "electron_density_of_states_mass_mₑ": 0.54, "effective_density_of_conduction_states_at_300_K_per_cm3": 1e+19, "conduction_bottom_at": "Γ", "distance_to_the_next_conduction_band_eV": 1.26, "hole_mass_mₑ": 10, "hole_masses_by_direction_mₑ": {"at 15° from the normal to the bc plane": 5.5, "at 22° from c": 11, "at 16° from b": "over 50"}, "hole_density_of_states_mass_mₑ": 14, "effective_density_of_valence_states_at_300_K_per_cm3": 1.3e+21, "valence_top_at": "zone-boundary point k = (0, 0.5, 0.5)", "distance_to_the_next_valence_band_eV": 0.0}, "structure": {"cell": {"a": 6.679, "b": 7.322, "c": 8.213, "alpha": 85.09, "beta": 77.26, "gamma": 72.56}, "sites": [["Ca", "2i", 0.1905, 0.2523, 0.0057], ["Ca", "2i", 0.2384, 0.6404, 0.2565], ["H", "2i", 0.1646, 0.2729, 0.5224], ["H", "2i", 0.1919, 0.0893, 0.6356], ["H", "2i", 0.1735, 0.0533, 0.3544], ["H", "2i", 0.3995, 0.9863, 0.2432], ["P", "2i", 0.2406, 0.5078, 0.6864], ["P", "2i", 0.3334, 0.7879, 0.8534], ["O", "2i", 0.0222, 0.5118, 0.7992], ["O", "2i", 0.101, 0.1673, 0.5615], ["O", "2i", 0.1588, 0.7605, -0.0008], ["O", "2i", 0.2483, 0.9996, 0.2444], ["O", "2i", 0.248, 0.4783, 0.5061], ["O", "2i", 0.2762, 0.7165, 0.6919], ["O", "2i", 0.3221, 0.9975, 0.8152], ["O", "2i", 0.4108, 0.3627, 0.7637], ["O", "2i", 0.4427, 0.3306, 0.1296]], "relaxed_in": "r²SCAN", "starting_structure": "a measured one from the Crystallography Open Database"}, "ground_state": {"method": "r²SCAN", "program": "dft", "energy_above_hull_meV_per_atom": 6, "magnetic_order": "none"}, "notes_on_the_results": {"notes": ["Holes, whose edge lies at the zone-boundary point k = (0, 0.5, 0.5): 5.51 mₑ at 15° from the normal to the bc plane, 10.8 at 22° from c and 59 at 16° from b, with a harmonic mean of 10.3. Their density-of-states mass, with all bands and valleys, is 13.7 mₑ. At the edge's own wavevector, the next band lies 0.11 eV lower. Among the states within 0.1 eV of the edge, that vertical distance falls to zero."]}, "run_times": {"this_property": ["r²SCAN single point with band energies, 6 runs (34 atoms, 32 k-points): from 8 s (bands at 1 k-point) to 62 s (bands at 303 k-points) on 16 vCPUs (AMD EPYC), summing to 3.6 min.", "BoltzTraP2, band interpolation and Boltzmann transport (34 atoms, 5 bands, 597 irreducible k-points): 5 s on 4 vCPUs (Intel Xeon).", "Together these used 58 vCPU-minutes."]}}